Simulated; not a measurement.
{"material": "amorphous SiO₂/largely crystalline HfO₂ with an oxide layer of 75% Ce and 25% Tc", "family": "dipole layers between amorphous silica and largely crystalline hafnia", "design": {"dopant": "Ce", "codopant": "Tc", "share": 25}, "added_cations_1e14_per_cm2": {"Ce": 5.44, "Tc": 1.81}, "method": "Learned potentials made this structure. NEP89 quenched the two films, and PET-MAD relaxed them, and then, with every mass set to 25 u, melted the middle of the stack at 5000 K, held it at 3200 K for 4.5 ps, cooled it to 1400 K in 9 ps and then to 100 K, and relaxed it. r²SCAN at 500 eV (PAW, Γ point, dipole correction) then relaxed it for up to 12 steps, towards 0.12 eV/Å. Atoms tagged 0 stayed where the potentials put them, and those tagged 2 moved as one body. The undoped stacks' and crystalline oxides' values were calculated beforehand in the DFT code, with the same PAW files. A threshold shift is the vacuum step of a blank, which is the same stack with a layer of HfO₂, less this stack's. In trials with Tc alone, no chain of bonds joined the silica to the hafnia in 8 of 11 cells. The shift of such a cell is that of two separate faces with the oxide between them, and not of a bonded gate stack.", "check_against_measurements": "This method missed its check: for six elements, differences between mean shifts were 0.32 V off, where 0.25 was allowed and predicting no change gives 0.44. That supports a large change's direction, and not its size. The other quantities are unchecked. No measured shift was compared for Ce. No measured shift was compared for Tc.", "limits": "There is no silicon channel, gate metal or fixed charge, and the layer was put at the interface by hand. The potentials have no explicit long-range electrostatics. PET-MAD's energies favour large dipoles more than r²SCAN's do, so it probably exaggerates differences between layers. The slab's free faces can set its gap. The melt's height is fixed by an assumed volume for each oxide, which the added thickness mostly repeats.", "note": "This is one small glass. Its step scatters from glass to glass by 0.6 to 1.2 V, depending on the layer, so only the mean of many is a prediction. A state's shares are as the DFT code divides it among the atoms, and another division would give other shares.", "zero_of_the_shifts": "The blank only adds HfO₂ to HfO₂, which should shift nothing, yet its vacuum step lies 0.26 ± 0.05 V from that of the stack with no layer, for an unknown cause. So the zero of these shifts is unsure by about that much, and those from the blank were mostly more negative than the measured ones.", "threshold_shift_of_all_cells_V": {"mean": -0.52, "standard_error": 0.061, "cells": 114, "mean_from_the_stack_with_no_layer": -0.253}, "r2SCAN": {"vacuum_step_hafnia_less_silica_eV": -0.738, "slab_gap_eV": 1.164, "highest_filled_state_shares": {"O": 0.94, "Si": 0.0, "Hf": 0.05, "Tc": 0.0, "Ce": 0.01}, "lowest_empty_state_shares": {"O": 0.39, "Si": 0.0, "Hf": 0.01, "Tc": 0.44, "Ce": 0.16}, "threshold_shift_V": 0.284, "largest_force_left_eV_per_angstrom": 0.093, "dopants": {"Ce": {"effective_coordination_number": 5.09, "oxygen_bond_angstrom": 2.233, "share_of_its_oxygens_on_Si": 0.28, "share_of_its_oxygens_on_Hf": 0.55}, "Tc": {"effective_coordination_number": 4.41, "oxygen_bond_angstrom": 1.767, "share_of_its_oxygens_on_Si": 0.2, "share_of_its_oxygens_on_Hf": 0.2}}, "Si_O_Si_bridges": 43, "oxygens_on_one_Si": 10, "O_O_bonds": 0}, "structure_from_the_learned_potentials": {"cell_angstrom": [10.5, 10.5, 31.0], "elements": "O O Si Si Si O O O Si O O Si O O Si O Si O Si Si O O O O O Si O Si O O O O Si O Si Si O O Si O O O O Si O O O O O O Si O O Si O O O O O O Si O Si O Si Si O O O Si Si O O O O O O O Hf O O Hf O Hf O Hf Hf O Hf O Hf Hf O O Hf O O O Hf O O O O O O Hf O O Hf O O Hf O O Hf O Hf O Hf O Hf Hf Hf O Hf O Hf O O O Hf O O O O O O O O O Hf O O Hf O O O O O O Tc Ce Ce Ce O Ce Ce O O O O Ce O O O O O Tc O O O", "tags": "111000111001100110111010000111100000001000100111101011110011111010111000221111211121221112211211222122211221112111112111122122111212121122111112111111111111111111111111111", "positions_angstrom": [[5.264, 9.362, 10.96], [7.915, 2.34, 12.748], [0.412, 5.602, 11.201], [5.177, 0.056, 7.188], [10.236, 8.836, 7.574], [8.065, 0.122, 8.887], [4.822, 6.07, 13.303], [9.328, 0.782, 10.954], [6.381, 1.764, 12.764], [1.141, 4.42, 7.968], [4.697, 5.555, 6.007], [1.092, 2.68, 11.62], [6.203, 0.608, 13.86], [2.021, 5.082, 5.603], [1.091, 3.98, 6.401], [2.764, 9.389, 10.18], [3.957, 8.414, 10.885], [6.965, 6.523, 7.151], [9.043, 10.007, 10.014], [4.753, 5.385, 9.729], [1.151, 6.246, 9.881], [5.476, 10.496, 8.751], [7.875, 6.836, 9.468], [4.266, 1.364, 6.789], [8.49, 2.088, 7.158], [3.159, 6.142, 6.133], [2.283, 10.496, 5.817], [5.31, 0.346, 10.319], [0.388, 3.989, 10.909], [1.391, 1.354, 10.721], [4.373, 7.012, 10.07], [9.384, 10.019, 6.778], [2.674, 8.983, 6.331], [4.204, 9.258, 6.909], [2.622, 1.268, 6.801], [8.585, 3.684, 6.814], [8.774, 4.814, 7.995], [2.877, 6.382, 7.72], [2.523, 0.538, 9.9], [6.706, 0.15, 6.582], [2.934, 7.616, 5.449], [1.292, 8.655, 7.163], [2.466, 3.188, 12.269], [8.154, 0.487, 7.309], [1.854, 2.555, 6.223], [8.408, 8.872, 10.98], [3.269, 4.714, 9.617], [3.851, 10.376, 15.63], [5.612, 4.914, 11.048], [9.471, 7.399, 7.381], [6.171, 5.65, 12.407], [7.084, 4.106, 6.224], [6.949, 6.987, 11.912], [9.178, 1.396, 12.453], [6.317, 1.221, 11.204], [5.796, 8.359, 14.385], [10.009, 3.853, 5.968], [5.543, 4.683, 8.371], [3.647, 8.156, 12.481], [9.48, 6.347, 11.395], [8.22, 7.274, 10.968], [7.139, 5.036, 13.54], [0.885, 6.146, 14.208], [2.164, 1.002, 8.361], [4.457, 7.641, 13.834], [2.068, 5.464, 8.784], [1.59, 3.848, 17.23], [3.92, 1.18, 10.392], [5.306, 2.928, 13.122], [8.352, 6.4, 8.013], [6.032, 5.204, 6.897], [10.206, 9.215, 9.154], [9.405, 3.249, 23.906], [1.899, 10.11, 23.287], [5.98, 6.148, 16.688], [7.154, 9.518, 21.3], [2.115, 5.321, 14.891], [1.723, 1.069, 17.078], [3.342, 8.51, 23.736], [10.147, 8.381, 21.491], [7.612, 4.32, 21.9], [8.166, 7.847, 20.894], [9.984, 8.594, 25.551], [5.804, 3.466, 22.481], [1.93, 1.515, 25.212], [3.111, 1.474, 23.549], [5.758, 10.186, 15.553], [4.882, 5.497, 22.572], [8.512, 4.671, 20.147], [4.159, 3.292, 23.702], [8.717, 1.331, 23.702], [0.434, 10.325, 21.582], [7.069, 6.402, 20.021], [6.841, 4.666, 24.447], [5.941, 10.373, 22.678], [4.086, 3.735, 16.147], [9.796, 6.944, 23.665], [7.243, 7.657, 25.477], [5.967, 6.53, 24.526], [9.582, 0.237, 20.136], [9.91, 10.085, 23.411], [1.535, 3.466, 23.413], [2.011, 8.562, 25.366], [6.971, 1.858, 22.946], [0.346, 9.057, 12.141], [0.656, 6.836, 25.126], [1.753, 6.725, 23.427], [1.538, 7.233, 19.594], [4.192, 5.6, 20.561], [2.388, 5.095, 21.408], [1.922, 4.941, 25.435], [3.76, 1.683, 20.198], [6.384, 9.108, 17.288], [1.174, 6.909, 16.931], [0.325, 0.836, 18.674], [4.721, 7.292, 19.495], [8.75, 5.153, 23.667], [1.668, 2.268, 19.593], [0.785, 3.156, 21.322], [8.316, 8.522, 19.007], [0.863, 6.673, 21.422], [3.054, 5.086, 23.727], [0.542, 3.298, 25.107], [3.822, 2.091, 18.079], [8.412, 8.453, 24.072], [9.926, 1.333, 25.394], [3.179, 8.702, 19.782], [9.846, 3.261, 19.932], [7.457, 4.159, 18.529], [7.41, 10.247, 24.07], [6.659, 7.296, 18.146], [9.946, 5.124, 25.447], [3.489, 7.548, 15.134], [5.427, 8.301, 23.289], [7.589, 6.97, 22.869], [9.67, 6.392, 19.932], [3.972, 6.677, 24.787], [4.338, 10.434, 23.974], [4.796, 1.519, 22.025], [10.188, 1.665, 22.192], [10.318, 7.539, 18.23], [4.842, 3.663, 20.644], [6.118, 1.708, 19.416], [0.718, 10.183, 25.0], [10.225, 4.991, 21.961], [9.068, 1.165, 17.783], [6.381, 1.294, 16.761], [2.942, 8.003, 21.726], [0.945, 7.805, 14.395], [1.184, 5.877, 12.598], [2.601, 2.619, 16.73], [3.235, 6.142, 17.023], [2.127, 9.243, 16.131], [7.507, 0.244, 18.713], [9.021, 0.089, 13.41], [3.583, 3.9, 13.834], [7.88, 6.304, 15.134], [1.629, 10.092, 19.973], [4.306, 10.291, 20.148], [2.359, 2.343, 15.008], [8.889, 8.185, 14.183], [5.828, 3.15, 17.789], [0.036, 2.203, 12.757], [0.32, 9.399, 17.746], [3.224, 8.48, 17.735], [9.894, 5.704, 14.656], [3.84, 4.971, 18.63], [10.235, 9.2, 13.692], [2.298, 1.644, 21.742], [0.667, 10.295, 14.689], [8.571, 6.845, 17.135]]}, "structure_after_r2SCAN": {"cell_angstrom": [10.5, 10.5, 31.0], "elements": "O O Si Si Si O O O Si O O Si O O Si O Si O Si Si O O O O O Si O Si O O O O Si O Si Si O O Si O O O O Si O O O O O O Si O O Si O O O O O O Si O Si O Si Si O O O Si Si O O O O O O O Hf O O Hf O Hf O Hf Hf O Hf O Hf Hf O O Hf O O O Hf O O O O O O Hf O O Hf O O Hf O O Hf O Hf O Hf O Hf Hf Hf O Hf O Hf O O O Hf O O O O O O O O O Hf O O Hf O O O O O O Tc Ce Ce Ce O Ce Ce O O O O Ce O O O O O Tc O O O", "tags": "111000111001100110111010000111100000001000100111101011110011111010111000221111211121221112211211222122211221112111112111122122111212121122111112111111111111111111111111111", "positions_angstrom": [[5.264, 9.289, 10.939], [7.976, 2.108, 12.848], [0.399, 5.509, 11.16], [5.177, 0.056, 7.188], [10.236, 8.836, 7.574], [8.065, 0.122, 8.887], [4.869, 5.836, 13.185], [9.358, 0.682, 10.991], [6.457, 1.528, 12.741], [1.141, 4.42, 7.968], [4.697, 5.555, 6.007], [1.093, 2.601, 11.579], [6.222, 0.328, 13.765], [2.021, 5.082, 5.603], [1.091, 3.98, 6.401], [2.777, 9.32, 10.155], [3.968, 8.334, 10.851], [6.965, 6.523, 7.151], [9.022, 9.958, 10.011], [4.75, 5.331, 9.705], [1.124, 6.212, 9.867], [5.476, 10.496, 8.751], [7.868, 6.81, 9.462], [4.266, 1.364, 6.789], [8.49, 2.088, 7.158], [3.159, 6.142, 6.133], [2.283, 10.496, 5.817], [5.312, 0.278, 10.317], [0.353, 3.894, 10.869], [1.376, 1.255, 10.707], [4.405, 6.952, 10.03], [9.384, 10.019, 6.778], [2.674, 8.983, 6.331], [4.204, 9.258, 6.909], [2.622, 1.268, 6.801], [8.585, 3.684, 6.814], [8.774, 4.814, 7.995], [2.877, 6.382, 7.72], [2.529, 0.475, 9.888], [6.706, 0.15, 6.582], [2.934, 7.616, 5.449], [1.292, 8.655, 7.163], [2.484, 3.109, 12.179], [8.154, 0.487, 7.309], [1.854, 2.555, 6.223], [8.396, 8.809, 10.972], [3.254, 4.689, 9.612], [4.004, 10.017, 15.64], [5.645, 4.783, 10.961], [9.471, 7.399, 7.381], [6.239, 5.478, 12.31], [7.084, 4.106, 6.224], [6.96, 6.866, 11.89], [9.272, 1.243, 12.504], [6.392, 1.1, 11.159], [5.865, 8.059, 14.269], [10.009, 3.853, 5.968], [5.543, 4.683, 8.371], [3.683, 7.991, 12.437], [9.474, 6.257, 11.383], [8.228, 7.206, 10.962], [7.209, 4.802, 13.387], [0.958, 5.877, 14.129], [2.164, 1.002, 8.361], [4.505, 7.378, 13.734], [2.068, 5.464, 8.784], [1.803, 3.407, 17.05], [3.92, 1.104, 10.425], [5.404, 2.714, 13.057], [8.352, 6.4, 8.013], [6.032, 5.204, 6.897], [10.206, 9.215, 9.154], [9.696, 2.686, 23.714], [2.19, 9.547, 23.095], [6.22, 5.68, 16.541], [7.379, 8.946, 21.123], [2.178, 4.987, 14.756], [1.836, 0.649, 16.908], [3.632, 7.947, 23.543], [10.377, 7.812, 21.299], [7.9, 3.736, 21.673], [8.376, 7.259, 20.74], [10.274, 8.03, 25.358], [6.095, 2.899, 22.289], [2.22, 0.952, 25.02], [3.401, 0.91, 23.357], [5.894, 9.81, 15.446], [5.193, 4.961, 22.411], [8.804, 4.081, 19.929], [4.45, 2.729, 23.51], [9.007, 0.768, 23.509], [0.68, 9.743, 21.399], [7.277, 5.823, 19.847], [7.131, 4.103, 24.254], [6.235, 9.822, 22.53], [4.232, 3.411, 15.983], [10.087, 6.38, 23.472], [7.533, 7.093, 25.285], [6.258, 5.967, 24.333], [9.801, -0.302, 19.98], [10.201, 9.522, 23.218], [1.825, 2.902, 23.22], [2.301, 7.998, 25.174], [7.247, 1.3, 22.785], [0.357, 8.745, 12.119], [0.947, 6.273, 24.933], [2.044, 6.162, 23.235], [1.753, 6.714, 19.424], [4.519, 5.131, 20.423], [2.7, 4.587, 21.228], [2.213, 4.378, 25.243], [4.071, 1.206, 19.977], [6.583, 8.661, 17.125], [1.251, 6.405, 16.794], [0.492, 0.429, 18.57], [5.015, 6.844, 19.315], [9.04, 4.59, 23.474], [1.963, 1.768, 19.402], [1.094, 2.599, 21.152], [8.482, 8.012, 18.87], [1.117, 6.099, 21.253], [3.344, 4.523, 23.534], [0.832, 2.735, 24.914], [4.037, 1.665, 17.81], [8.703, 7.89, 23.88], [10.216, 0.77, 25.202], [3.403, 8.21, 19.6], [10.12, 2.633, 19.736], [7.78, 3.632, 18.279], [7.7, 9.683, 23.878], [6.811, 6.852, 18.033], [10.237, 4.561, 25.255], [3.567, 7.171, 15.029], [5.717, 7.738, 23.096], [7.873, 6.4, 22.679], [9.88, 5.84, 19.761], [4.262, 6.114, 24.595], [4.628, 9.871, 23.781], [5.103, 0.935, 21.784], [10.508, 1.1, 22.003], [10.478, 7.088, 18.123], [5.101, 3.174, 20.482], [6.312, 1.303, 19.194], [1.008, 9.62, 24.808], [10.518, 4.411, 21.746], [9.273, 0.678, 17.609], [6.612, 0.877, 16.604], [3.267, 7.468, 21.516], [1.001, 7.517, 14.387], [1.24, 5.756, 12.513], [2.776, 2.128, 16.539], [3.282, 5.64, 16.93], [2.257, 8.807, 16.041], [7.696, -0.226, 18.555], [9.19, -0.088, 13.446], [3.699, 3.692, 13.723], [8.011, 5.949, 15.059], [1.855, 9.573, 19.78], [4.537, 9.82, 19.72], [2.589, 1.94, 14.82], [8.979, 7.967, 14.208], [6.077, 2.759, 17.542], [0.093, 2.116, 12.768], [0.507, 8.943, 17.592], [3.377, 7.868, 17.575], [9.988, 5.351, 14.522], [4.102, 4.519, 18.491], [10.32, 8.97, 13.686], [2.627, 1.128, 21.54], [0.904, 9.996, 14.597], [8.766, 6.397, 17.014]]}, "run_times": ["melt and quench of 2 cells with the learned potential PET-MAD, 64 runs (171 atoms): 2,659 to 7,281 s each on 4 vCPUs (AMD EPYC, Intel Xeon).", "r²SCAN relaxation, 127 runs (171 atoms): 703 to 15,956 s each on 16 vCPUs (AMD EPYC, Intel Xeon).", "HSE06 single point, 4 runs (171 atoms): 905 to 3,491 s each on 16 vCPUs (AMD EPYC, Intel Xeon).", "r²SCAN relaxation, with no result as it passed its time limit: 21,604 s on 16 vCPUs (AMD EPYC)."]}